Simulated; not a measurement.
{"material": "amorphous SiO₂/largely crystalline HfO₂ with an oxide layer of 50% Lu and 50% V", "family": "dipole layers between amorphous silica and largely crystalline hafnia", "design": {"dopant": "V", "codopant": "Lu", "share": 50}, "added_cations_1e14_per_cm2": {"Lu": 3.63, "V": 3.63}, "method": "Learned potentials made this structure. NEP89 quenched the two films, and PET-MAD relaxed them, and then, with every mass set to 25 u, melted the middle of the stack at 5000 K, held it at 3200 K for 4.5 ps, cooled it to 1400 K in 9 ps and then to 100 K, and relaxed it. r²SCAN at 500 eV (PAW, Γ point, dipole correction) then relaxed it for up to 12 steps, towards 0.12 eV/Å. Atoms tagged 0 stayed where the potentials put them, and those tagged 2 moved as one body. The undoped stacks' and crystalline oxides' values were calculated beforehand in the DFT code, with the same PAW files. A threshold shift is the vacuum step of a blank, which is the same stack with a layer of HfO₂, less this stack's.", "check_against_measurements": "This method missed its check: for six elements, differences between mean shifts were 0.32 V off, where 0.25 was allowed and predicting no change gives 0.44. That supports a large change's direction, and not its size. The other quantities are unchecked. No measured shift was compared for Lu. No measured shift was compared for V.", "limits": "There is no silicon channel, gate metal or fixed charge, and the layer was put at the interface by hand. The potentials have no explicit long-range electrostatics. PET-MAD's energies favour large dipoles more than r²SCAN's do, so it probably exaggerates differences between layers. The slab's free faces can set its gap. The melt's height is fixed by an assumed volume for each oxide, which the added thickness mostly repeats.", "note": "This is one small glass. Its step scatters from glass to glass by 0.6 to 1.2 V, depending on the layer, so only the mean of many is a prediction. A state's shares are as the DFT code divides it among the atoms, and another division would give other shares.", "zero_of_the_shifts": "The blank only adds HfO₂ to HfO₂, which should shift nothing, yet its vacuum step lies 0.26 ± 0.05 V from that of the stack with no layer, for an unknown cause. So the zero of these shifts is unsure by about that much, and those from the blank were mostly more negative than the measured ones. This layer's mean shift is negative from the blank and positive from the stack with no layer, so the calculation doesn't show which way it moves a threshold.", "threshold_shift_of_all_cells_V": {"mean": -0.132, "standard_error": 0.076, "cells": 128, "mean_from_the_stack_with_no_layer": 0.132}, "r2SCAN": {"vacuum_step_hafnia_less_silica_eV": -1.141, "slab_gap_eV": 1.499, "highest_filled_state_shares": {"Si": 0.0, "O": 0.95, "Hf": 0.05, "Lu": 0.0, "V": 0.0}, "lowest_empty_state_shares": {"Si": 0.0, "O": 0.29, "Hf": 0.01, "Lu": 0.0, "V": 0.69}, "threshold_shift_V": -0.107, "largest_force_left_eV_per_angstrom": 0.101, "dopants": {"Lu": {"effective_coordination_number": 4.75, "oxygen_bond_angstrom": 2.169, "share_of_its_oxygens_on_Si": 0.71, "share_of_its_oxygens_on_Hf": 0.33}, "V": {"effective_coordination_number": 3.95, "oxygen_bond_angstrom": 1.728, "share_of_its_oxygens_on_Si": 0.31, "share_of_its_oxygens_on_Hf": 0.38}}, "Si_O_Si_bridges": 39, "oxygens_on_one_Si": 18, "O_O_bonds": 0}, "structure_from_the_learned_potentials": {"cell_angstrom": [10.5, 10.5, 30.0], "elements": "Si O O O O O O Si O Si O O Si O Si Si O O O O O O O Si O Si Si Si O Si O O Si O Si O O O Si Si O O O O O O Si Si O O O O O O Si Si O O O O O Si Si O O O O Si O Si O Si Hf O O Hf O O Hf Hf Hf O O Hf O O Hf O O O O O O Hf Hf O O Hf O O O O O O O O Hf O O Hf O O Hf Hf O O Hf O O O O O O Hf O Hf O O O Hf O O O Hf Hf Hf Hf O O O O O Hf Hf O O O Lu O O V O O V V O O O O O O O Lu O V Lu Lu O", "tags": "111010101010111010011001010101100011111010010110000111001101001101000001211112221112221121212212111211121112221221221211222121111212212121212222111111111111111111111111", "positions_angstrom": [[4.413, 3.843, 15.284], [3.601, 9.912, 10.744], [8.602, 4.696, 13.189], [4.388, 4.452, 6.374], [0.476, 5.805, 12.812], [7.135, 4.186, 6.307], [9.313, 2.077, 11.193], [8.097, 5.47, 6.682], [3.524, 1.545, 12.458], [2.338, 1.19, 6.118], [6.649, 1.387, 10.101], [5.652, 2.505, 7.751], [5.813, 7.496, 9.938], [6.754, 6.213, 10.346], [9.487, 5.569, 12.165], [0.326, 8.301, 8.743], [0.342, 9.075, 13.779], [5.387, 7.601, 8.351], [7.51, 8.94, 7.285], [0.603, 0.786, 16.474], [1.115, 4.48, 15.16], [2.685, 3.723, 8.086], [7.8, 0.941, 7.875], [0.04, 3.162, 10.853], [9.202, 10.196, 5.729], [7.611, 2.321, 11.063], [0.176, 9.542, 6.061], [0.795, 5.804, 14.381], [9.549, 5.746, 5.981], [2.835, 0.75, 11.167], [8.846, 6.997, 11.753], [5.148, 8.707, 6.089], [6.307, 1.23, 8.523], [0.181, 9.492, 7.675], [1.79, 8.447, 13.717], [1.18, 3.177, 12.084], [9.509, 8.333, 9.658], [2.793, 9.227, 14.749], [7.324, 5.029, 9.41], [5.132, 10.328, 6.346], [5.594, 2.704, 15.312], [1.743, 5.409, 6.146], [5.978, 4.854, 8.588], [1.704, 1.834, 14.376], [0.517, 6.892, 7.953], [3.228, 1.812, 9.98], [2.97, 8.418, 10.75], [0.481, 6.482, 6.379], [0.49, 7.967, 5.593], [2.345, 2.781, 5.66], [3.814, 0.568, 5.8], [4.316, 7.484, 10.617], [1.734, 8.343, 9.675], [9.94, 4.664, 10.845], [2.765, 4.144, 6.516], [6.256, 7.944, 7.021], [7.588, 3.746, 10.309], [2.415, 8.161, 12.259], [8.501, 5.274, 8.257], [1.309, 0.511, 11.577], [6.557, 0.323, 5.683], [7.849, 10.387, 6.614], [9.554, 1.334, 16.292], [6.918, 8.596, 10.437], [1.267, 0.123, 5.488], [0.823, 2.723, 9.531], [5.297, 0.058, 7.971], [2.272, 2.344, 8.831], [1.971, 1.234, 7.702], [5.749, 4.013, 7.197], [7.004, 6.656, 6.402], [8.493, 8.4, 10.948], [9.98, 2.22, 24.076], [1.777, 2.786, 18.585], [9.466, 2.498, 19.681], [0.773, 5.785, 20.37], [8.596, 0.464, 17.179], [3.583, 3.969, 24.503], [2.14, 7.468, 22.981], [4.731, 5.717, 24.069], [3.521, 3.994, 18.756], [7.046, 2.112, 18.569], [7.334, 7.087, 20.875], [9.979, 5.719, 24.085], [5.98, 5.718, 22.484], [6.022, 0.467, 24.45], [0.852, 2.114, 20.276], [3.466, 8.125, 17.032], [8.831, 7.47, 24.512], [2.09, 9.194, 18.733], [8.834, 0.476, 24.511], [8.223, 8.888, 15.425], [8.832, 3.968, 24.506], [4.729, 9.215, 24.075], [0.981, 9.282, 20.395], [0.73, 9.213, 22.5], [3.412, 0.83, 16.728], [8.465, 3.766, 18.598], [7.483, 4.65, 16.347], [0.774, 3.971, 24.449], [9.644, 5.235, 19.329], [4.676, 7.483, 20.288], [7.839, 9.065, 18.906], [3.258, 9.216, 22.687], [10.181, 7.66, 20.162], [2.05, 7.436, 20.799], [3.271, 7.4, 18.963], [8.51, 2.221, 22.687], [0.774, 0.469, 24.449], [7.396, 7.47, 22.978], [6.019, 10.317, 16.888], [3.582, 7.467, 24.502], [9.981, 9.219, 24.087], [5.765, 5.863, 20.374], [8.509, 9.222, 22.7], [3.254, 5.718, 22.686], [8.304, 0.435, 19.179], [0.737, 2.218, 22.494], [7.204, 3.935, 20.646], [4.579, 4.125, 20.458], [0.728, 5.722, 22.498], [3.261, 2.216, 22.693], [6.023, 3.974, 24.45], [5.94, 2.382, 20.392], [3.583, 0.466, 24.506], [5.165, 1.628, 17.161], [1.99, 0.534, 20.876], [4.436, 1.999, 19.02], [3.569, 3.84, 13.887], [7.397, 0.471, 22.983], [1.628, 3.956, 20.863], [8.508, 5.721, 22.696], [6.022, 7.464, 24.445], [8.462, 7.282, 19.28], [7.394, 3.971, 22.978], [2.19, 9.788, 16.706], [4.729, 2.218, 24.082], [10.168, 0.157, 19.861], [5.983, 2.224, 22.499], [4.547, 5.846, 18.355], [0.773, 7.47, 24.459], [5.983, 9.214, 22.492], [2.145, 3.967, 22.977], [2.146, 0.467, 22.979], [7.114, 5.665, 18.691], [0.456, 8.581, 16.567], [8.931, 7.043, 17.273], [7.742, 3.192, 14.293], [8.777, 9.685, 11.838], [3.436, 3.522, 16.566], [6.569, 8.908, 16.025], [6.129, 7.355, 16.685], [9.159, 1.534, 14.704], [2.438, 2.667, 13.189], [6.177, 5.359, 17.119], [4.986, 5.358, 15.465], [5.631, 8.846, 14.668], [2.028, 6.919, 14.47], [9.592, 2.897, 16.936], [9.954, 6.534, 14.982], [7.111, 2.284, 12.565], [7.107, 0.743, 20.8], [10.091, 0.318, 12.835], [2.121, 5.669, 18.859], [9.577, 7.859, 15.994], [1.392, 2.833, 16.451], [4.139, 7.399, 15.259], [5.519, 3.835, 17.661]]}, "structure_after_r2SCAN": {"cell_angstrom": [10.5, 10.5, 30.0], "elements": "Si O O O O O O Si O Si O O Si O Si Si O O O O O O O Si O Si Si Si O Si O O Si O Si O O O Si Si O O O O O O Si Si O O O O O O Si Si O O O O O Si Si O O O O Si O Si O Si Hf O O Hf O O Hf Hf Hf O O Hf O O Hf O O O O O O Hf Hf O O Hf O O O O O O O O Hf O O Hf O O Hf Hf O O Hf O O O O O O Hf O Hf O O O Hf O O O Hf Hf Hf Hf O O O O O Hf Hf O O O Lu O O V O O V V O O O O O O O Lu O V Lu Lu O", "tags": "111010101010111010011001010101100011111010010110000111001101001101000001211112221112221121212212111211121112221221221211222121111212212121212222111111111111111111111111", "positions_angstrom": [[4.471, 4.113, 15.201], [3.631, 9.969, 10.741], [8.726, 4.758, 13.152], [4.388, 4.452, 6.374], [0.557, 5.959, 12.742], [7.135, 4.186, 6.307], [9.35, 2.148, 11.194], [8.097, 5.47, 6.682], [3.586, 1.648, 12.437], [2.338, 1.19, 6.118], [6.678, 1.426, 10.096], [5.652, 2.505, 7.751], [5.811, 7.525, 9.933], [6.726, 6.228, 10.346], [9.569, 5.654, 12.119], [0.326, 8.301, 8.743], [0.358, 9.21, 13.761], [5.387, 7.601, 8.351], [7.51, 8.94, 7.285], [0.69, 1.03, 16.44], [1.167, 4.681, 15.101], [2.685, 3.723, 8.086], [7.8, 0.941, 7.875], [0.081, 3.23, 10.84], [9.202, 10.196, 5.729], [7.638, 2.364, 11.059], [0.176, 9.542, 6.061], [0.851, 6.003, 14.322], [9.549, 5.746, 5.981], [2.878, 0.81, 11.184], [8.832, 7.043, 11.74], [5.148, 8.707, 6.089], [6.307, 1.23, 8.523], [0.181, 9.492, 7.675], [1.827, 8.622, 13.68], [1.234, 3.263, 12.055], [9.514, 8.332, 9.65], [2.848, 9.46, 14.639], [7.32, 5.054, 9.41], [5.132, 10.328, 6.346], [5.653, 2.969, 15.246], [1.743, 5.409, 6.146], [5.978, 4.854, 8.588], [1.854, 2.042, 14.388], [0.517, 6.892, 7.953], [3.247, 1.845, 9.973], [2.976, 8.483, 10.725], [0.481, 6.482, 6.379], [0.49, 7.967, 5.593], [2.345, 2.781, 5.66], [3.814, 0.568, 5.8], [4.314, 7.536, 10.609], [1.741, 8.389, 9.654], [10.004, 4.741, 10.803], [2.765, 4.144, 6.516], [6.256, 7.944, 7.021], [7.614, 3.795, 10.329], [2.415, 8.252, 12.228], [8.501, 5.274, 8.257], [1.362, 0.565, 11.616], [6.557, 0.323, 5.683], [7.849, 10.387, 6.614], [9.644, 1.568, 16.236], [6.923, 8.624, 10.41], [1.267, 0.123, 5.488], [0.825, 2.727, 9.519], [5.297, 0.058, 7.971], [2.272, 2.344, 8.831], [1.971, 1.234, 7.702], [5.749, 4.013, 7.197], [7.004, 6.656, 6.402], [8.496, 8.438, 10.926], [10.106, 2.547, 23.967], [1.871, 3.093, 18.515], [9.571, 2.797, 19.628], [0.892, 6.105, 20.259], [8.672, 0.695, 17.097], [3.708, 4.296, 24.394], [2.266, 7.794, 22.872], [4.857, 6.044, 23.96], [3.612, 4.308, 18.686], [7.147, 2.382, 18.472], [7.465, 7.388, 20.769], [10.104, 6.046, 23.976], [6.106, 6.045, 22.375], [6.148, 0.794, 24.341], [0.96, 2.423, 20.196], [3.582, 8.421, 16.923], [8.956, 7.797, 24.402], [2.21, 9.506, 18.626], [8.96, 0.803, 24.402], [8.325, 9.172, 15.272], [8.957, 4.295, 24.397], [4.855, 9.541, 23.966], [1.103, 9.597, 20.287], [0.856, 9.539, 22.39], [3.498, 1.114, 16.649], [8.561, 4.052, 18.572], [7.54, 4.951, 16.212], [0.899, 4.298, 24.34], [9.763, 5.541, 19.219], [4.803, 7.806, 20.17], [7.912, 9.344, 18.832], [3.384, 9.543, 22.578], [10.305, 7.972, 20.051], [2.177, 7.757, 20.69], [3.39, 7.712, 18.853], [8.635, 2.547, 22.578], [0.9, 0.796, 24.34], [7.521, 7.796, 22.869], [6.11, 10.593, 16.787], [3.708, 7.794, 24.393], [10.107, 9.545, 23.978], [5.883, 6.195, 20.269], [8.634, 9.548, 22.591], [3.38, 6.044, 22.577], [8.402, 0.699, 19.099], [0.863, 2.545, 22.385], [7.342, 4.23, 20.5], [4.719, 4.447, 20.354], [0.854, 6.049, 22.389], [3.387, 2.543, 22.584], [6.149, 4.301, 24.341], [6.047, 2.683, 20.286], [3.709, 0.792, 24.397], [5.256, 1.902, 17.088], [2.103, 0.848, 20.772], [4.532, 2.306, 18.936], [3.641, 4.052, 13.794], [7.522, 0.797, 22.874], [1.786, 4.28, 20.75], [8.633, 6.047, 22.588], [6.148, 7.791, 24.336], [8.591, 7.58, 19.173], [7.519, 4.297, 22.869], [2.29, 10.06, 16.614], [4.855, 2.544, 23.973], [10.284, 0.456, 19.744], [6.109, 2.551, 22.39], [4.647, 6.148, 18.241], [0.898, 7.796, 24.35], [6.109, 9.54, 22.384], [2.27, 4.294, 22.868], [2.271, 0.793, 22.87], [7.217, 5.983, 18.575], [0.579, 8.826, 16.453], [9.012, 7.389, 17.157], [7.796, 3.32, 14.266], [8.788, 9.737, 11.793], [3.519, 3.809, 16.501], [6.674, 9.2, 15.9], [6.223, 7.655, 16.552], [9.269, 1.713, 14.639], [2.535, 2.821, 13.145], [6.267, 5.641, 17.028], [5.041, 5.627, 15.376], [5.716, 9.155, 14.552], [2.079, 7.117, 14.458], [9.652, 3.133, 16.852], [10.008, 6.746, 14.899], [7.158, 2.334, 12.569], [7.22, 1.053, 20.711], [10.067, 0.432, 12.783], [2.225, 5.997, 18.748], [9.686, 8.141, 15.851], [1.486, 3.067, 16.4], [4.247, 7.686, 15.148], [5.629, 4.124, 17.581]]}, "run_times": ["melt and quench of 2 cells with the learned potential PET-MAD, 64 runs (168 atoms): 2,407 to 5,410 s each on 4 vCPUs (AMD EPYC, Intel Xeon).", "r²SCAN relaxation, 128 runs (168 atoms): 108 to 1,601 s each on 16 vCPUs (AMD EPYC, Intel Xeon).", "HSE06 single point, 4 runs (168 atoms): 664 to 1,218 s each on 16 vCPUs (AMD EPYC, Intel Xeon)."]}